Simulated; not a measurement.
{"title": "The resistivity that dilute Cl adds to Al3Ta", "method": "Plane-wave PAW DFT in our DFT code, at 570 eV with a Fermi–Dirac smearing of 0.1 eV. In a small cell of 64 sites, r²SCAN relaxed each defect from one or more shaken starts with no symmetry, and the lowest end was searched for lower electronic and magnetic states in each functional but LAK, which is run without spin, and only where r²SCAN finds no moment. A moment that gains under 0.01 eV is dropped. That form, and up to two within 0.2 eV of it, were then relaxed with their symmetry held in a large cell of 256 sites at the crystal's own lattice, which chose between them. The resistivity is that of a lone defect in the infinite metal, to all orders in the large cell's self-consistent potential (on 3×3×3 k-points), and is averaged over its equivalent sites and orientations. One at.% is one defect for each 100 of the crystal's atoms. PBEsol, RPBE and LAK take the same structure, scaled to their own volume of the crystal. It's the cold, dilute limit, with no phonons, clusters or Kondo effect, and with no spin–orbit coupling unless that is named.", "our tests": "In our r²SCAN tests on about ten symmetric defects in six good metals, a denser mesh or a smearing of 0.04 eV changed the resistivity by at most 2%, and a cell of half the size by at most 4% (or 5% for one very weak scatterer). On 28 impurities' places, about twice as many fresh starts of the same kinds found nothing lower by more than about 0.01 eV, but other kinds of start often did. The functionals' spread is no bound on the error. Every guest between the sites also had a separate search, which began with it in a host atom's place. That found a lower form for about one in twelve, all in compounds, and their records give that form or tell of it. About half of all the guests between the sites also had a wider search in VASP, which led to a form lower than ours for about 4% of them, so some of the rest probably have one too. Where H, B, C, N, O, F, P, S, Cl or Ar stands for a host atom, it was also searched from farther off that site. That found a lower form or pair at about one site in five, as their records say. Other guests had that search only in a few roomy hosts. About 600 of the searched sites also had a wider search in VASP, which led to a still lower form or pair at about 4% of them, so some of the rest probably have one too.", "lab check": "This method passed its lab check on elemental metals. The main method differed from the measured residual resistivities of 67 solutes and vacancies, in 12 elemental metals, by 30% on average, where our limit for passing is 35%. The 6 vacancies were off by a factor of 1.6 on average (5 too high), and the 12 solutes in cobalt by a factor of 1.6 on average (11 too low). The worst was a magnetic solute, too low by a factor of 4.9 in r²SCAN, but within a quarter in three other functionals. The main method differed from 6 less certain values, among them Ru's only two, by a factor of 2.3 on average. We found no measurement for Rh, Ir or a compound.", "host": {"formula": "Al3Ta", "structure": "D022", "space group": "I4/mmm (139)", "a, b and c in r²SCAN, Å": [3.835, 3.835, 8.505]}, "defects": [{"defect": "Cl between the sites", "the added resistivity in the dilute limit, in µΩ·cm per at.%, as a mean over directions": {"r²SCAN": 35.6, "PBEsol": 33.4, "RPBE": 36.0, "LAK": 36.4}, "the methods' range, as % of their mean": 8, "that resistivity along each axis, in r²SCAN": {"a": 27.1, "c": 52.7}, "that resistivity from the small cell, in r²SCAN": {"relaxed": 37.8, "relaxed, with spin–orbit coupling": 72.8}, "the relaxed defect, in r²SCAN": {"nearest atoms' distances from it, Å (and those of their sites in the perfect crystal)": ["2 Al at 2.19 (1.67)", "1 Ta at 2.29 (1.93)", "2 Al at 2.46 (2.24)", "1 Al at 2.60 (2.40)"], "largest move of a host atom, Å": 0.52, "swelling of the crystal at a fixed number of sites, Å³, from the stress": 26.7}, "search": {"starts": 5, "of which ended in this form": 2, "next lowest ends, in r²SCAN": [{"eV higher, in the large cell": 0.0, "nearest atoms": {"Al": 5, "Ta": 1}, "shortest distance, Å": 2.18}, {"eV higher, in the large cell": 0.09, "nearest atoms": {"Al": 3, "Ta": 2}, "shortest distance, Å": 2.05}]}, "doubts": ["Some of these results are doubtful; see the notes after them."], "notes_on_the_results": {"doubts": ["Defects add very much in this crystal, as they do in semimetals. The value is only the slope at vanishing concentration, with the pure, cold crystal's Fermi level. A whole at.% would shift and blur the bands, and may add far less, as it may at room temperature.", "Its r²SCAN energy of formation is about 0.3 eV lower than in the small cell, and so may not have converged.", "Spin–orbit coupling, which these values lack, raises the small cell's by 93%.", "Another form lies within 0.04 eV, and may be the real one."]}}, {"defect": "Cl bound to a vacancy on the Ta site", "the added resistivity in the dilute limit, in µΩ·cm per at.%, as a mean over directions": {"r²SCAN": 96.1, "PBEsol": 85.6, "RPBE": 92.8, "LAK": 97.6}, "the methods' range, as % of their mean": 13, "that resistivity along each axis, in r²SCAN": {"a": 107.0, "c": 74.1}, "that resistivity from the small cell, in r²SCAN": {"relaxed": 89.4, "with the host's atoms left on their sites": 101.0, "relaxed, with spin–orbit coupling": 229.0}, "the relaxed defect, in r²SCAN": {"nearest atoms' distances from it, Å (and those of their sites in the perfect crystal)": ["4 Al at 2.43 (2.24)", "4 Al at 2.89 (2.88)"], "largest move of a host atom, Å": 0.2, "distance from the site's middle, Å": 0.97, "swelling of the crystal at a fixed number of sites, Å³, from the stress": 9.9, "Bader charge, e": -1.31, "host atoms' median Bader charges, e": {"Ta": -1.31}}, "search": {"starts": 2, "of which ended in this form": 2}, "doubts": ["Some of these results are doubtful; see the notes after them."], "notes_on_the_results": {"doubts": ["Defects add very much in this crystal, as they do in semimetals. The value is only the slope at vanishing concentration, with the pure, cold crystal's Fermi level. A whole at.% would shift and blur the bands, and may add far less, as it may at room temperature.", "Spin–orbit coupling, which these values lack, raises the small cell's by 156%."]}}, {"defect": "Cl on the Al site 2b", "the added resistivity in the dilute limit, in µΩ·cm per at.%, as a mean over directions": {"r²SCAN": 212.0, "PBEsol": 184.0, "RPBE": 147.0, "LAK": 145.0}, "the methods' range, as % of their mean": 39, "that resistivity along each axis, in r²SCAN": {"a": 236.0, "c": 165.0}, "that resistivity from the small cell, in r²SCAN": {"relaxed": 194.0, "with the host's atoms left on their sites": 250.0, "relaxed, with spin–orbit coupling": 335.0}, "the relaxed defect, in r²SCAN": {"nearest atoms' distances from it, Å (and those of their sites in the perfect crystal)": ["2 Ta at 2.50 (2.41)", "2 Al at 2.65 (2.58)", "4 Al at 2.94 (2.90)"], "largest move of a host atom, Å": 0.11, "distance from the site's middle, Å": 0.46, "swelling of the crystal at a fixed number of sites, Å³, from the stress": 8.8, "Bader charge, e": -0.99, "host atoms' median Bader charges, e": {"Ta": -1.3}}, "search": {"starts": 2, "of which ended in this form": 2}, "doubts": ["Some of these results are doubtful; see the notes after them."], "notes_on_the_results": {"doubts": ["Defects add very much in this crystal, as they do in semimetals. The value is only the slope at vanishing concentration, with the pure, cold crystal's Fermi level. A whole at.% would shift and blur the bands, and may add far less, as it may at room temperature.", "Spin–orbit coupling, which these values lack, raises the small cell's by 73%."]}}, {"defect": "Cl bound to a vacancy on the Al site 4d", "the added resistivity in the dilute limit, in µΩ·cm per at.%, as a mean over directions": {"r²SCAN": 221.0, "PBEsol": 197.0, "RPBE": 164.0, "LAK": 172.0}, "the methods' range, as % of their mean": 30, "that resistivity along each axis, in r²SCAN": {"a": 178.0, "c": 307.0}, "that resistivity from the small cell, in r²SCAN": {"relaxed": 195.0, "with the host's atoms left on their sites": 172.0, "relaxed, with spin–orbit coupling": 309.0}, "the relaxed defect, in r²SCAN": {"nearest atoms' distances from it, Å (and those of their sites in the perfect crystal)": ["2 Ta at 2.49 (2.36)", "2 Al at 2.51 (2.36)", "4 Al at 2.87 (2.81)"], "largest move of a host atom, Å": 0.23, "distance from the site's middle, Å": 0.75, "swelling of the crystal at a fixed number of sites, Å³, from the stress": 9.4, "Bader charge, e": -1.08, "host atoms' median Bader charges, e": {"Ta": -1.3}}, "search": {"starts": 2, "of which ended in this form": 2}, "doubts": ["Some of these results are doubtful; see the notes after them."], "notes_on_the_results": {"doubts": ["Defects add very much in this crystal, as they do in semimetals. The value is only the slope at vanishing concentration, with the pure, cold crystal's Fermi level. A whole at.% would shift and blur the bands, and may add far less, as it may at room temperature.", "Spin–orbit coupling, which these values lack, raises the small cell's by 58%."]}}], "where it sits": {"about": "Each place's energy over the lowest one's, in eV, with any host atom that it replaces returned to the crystal. Vibrations are left out, and this doesn't say how much dissolves. The energies depend on the host's chemical potentials, and are given at the two outer bounds, where one of its own point defects costs nothing. A compound that forms a second phase first can stop an eV or more short of either. A functional is left out if those defects lack it, or if in it they would form by themselves. A place that is lowest at both bounds is lowest at any composition, and otherwise these don't settle it.", "at the bound that is rich in Al": {"between the sites": {"r²SCAN": 4.98, "PBEsol": 4.76, "RPBE": 4.59}, "bound to a vacancy on the Ta site": {"r²SCAN": 0.0, "PBEsol": 0.0, "RPBE": 0.0}, "on the Al site 2b": {"r²SCAN": 2.98, "PBEsol": 2.7, "RPBE": 2.48}, "bound to a vacancy on the Al site 4d": {"r²SCAN": 3.22, "PBEsol": 2.96, "RPBE": 2.78}}, "at the bound that is rich in Ta": {"between the sites": {"r²SCAN": 2.83, "PBEsol": 2.82, "RPBE": 2.77}, "bound to a vacancy on the Ta site": {"r²SCAN": 0.32, "PBEsol": 0.31, "RPBE": 0.2}, "on the Al site 2b": {"r²SCAN": 0.0, "PBEsol": 0.0, "RPBE": 0.0}, "bound to a vacancy on the Al site 4d": {"r²SCAN": 0.24, "PBEsol": 0.26, "RPBE": 0.29}}, "halfway between those": {"between the sites": {"r²SCAN": 3.74, "PBEsol": 3.63, "RPBE": 3.58}, "bound to a vacancy on the Ta site": {"r²SCAN": 0.0, "PBEsol": 0.0, "RPBE": 0.0}, "on the Al site 2b": {"r²SCAN": 1.33, "PBEsol": 1.2, "RPBE": 1.14}, "bound to a vacancy on the Al site 4d": {"r²SCAN": 1.57, "PBEsol": 1.46, "RPBE": 1.43}}}, "series": ["The resistivity of Cl between the sites in conductors for wiring (those whose own defects typically add over 60 µΩ·cm per at.%)", "The resistivity of foreign atoms between the sites of Al3Ta", "The resistivity of Cl in place of an atom in conductors for wiring (those whose own defects typically add over 60 µΩ·cm per at.%)", "The resistivity of foreign atoms on the Ta site of Al3Ta", "The resistivity of foreign atoms on the Al site 2b of Al3Ta", "The resistivity of foreign atoms on the Al site 4d of Al3Ta"], "structures, in r²SCAN": {"crystal": {"primitive vectors, Å": [[0.0, -3.8354, 0.0], [-3.8354, 0.0, 0.0], [1.9177, -1.9177, -4.2526]], "atoms, Å": ["Ta 0 0 0", "Al -1.9177 -1.9177 0", "Al 0 -1.9177 -2.1263", "Al -1.9177 -3.8354 -2.1263"], "supercell, in primitive vectors": [[-2, 2, 4], [-1, -3, 2], [3, 1, 2]]}, "Cl between the sites": {"place in the crystal, Å": [-0.286, 0.286, -1.884], "nearest atoms, from there": ["Cl 0 0 0", "Al 0.346 2.116 -0.426", "Al -2.116 -0.346 -0.426", "Ta 0.322 -0.322 2.244", "Al 0.309 -2.421 -0.326", "Al 2.421 -0.309 -0.326", "Al 0.288 -0.288 -2.571", "Al -1.642 1.642 1.965", "Al -1.642 -2.205 1.888", "Al 2.205 1.642 1.888", "Ta -1.675 1.675 -2.434", "Al 2.209 -2.209 1.889", "Ta -1.658 -2.228 -2.388", "Ta 2.228 1.658 -2.388", "Ta 2.205 -2.205 -2.355", "Al -3.592 1.714 -0.245", "Al -1.714 3.592 -0.245", "Ta -3.547 -0.289 1.891", "Ta 0.289 3.547 1.891", "Al -3.63 -2.333 -0.239", "Al 2.333 3.63 -0.239", "Al -1.638 -0.298 4.096", "Al 0.298 1.638 4.096", "Al -3.6 -0.284 -2.586", "Al 0.284 3.6 -2.586", "Al -1.663 -4.157 -0.244", "Al 4.157 1.663 -0.244"]}, "Cl bound to a vacancy on the Ta site": {"place in the crystal, Å": [0.0, 0.0, 0.0], "nearest atoms, from there": ["Cl 0 0 0.974", "Al 1.914 -1.914 -0.029", "Al -1.914 -1.914 -0.029", "Al 1.914 1.914 -0.029", "Al -1.914 1.914 -0.029", "Al 0 -1.943 -2.115", "Al 1.943 0 -2.115", "Al 0 1.943 -2.115", "Al -1.943 0 -2.115", "Al -2.105 0 2.192", "Al 0 2.105 2.192", "Al 2.105 0 2.192", "Al 0 -2.105 2.192", "Ta 3.842 0 0.003", "Ta -3.842 0 0.003", "Ta 0 -3.842 0.003", "Ta 0 3.842 0.003", "Al 0 0 -4.162", "Al 0 0 4.263", "Al 3.847 -1.931 -2.125", "Al 1.931 -3.847 -2.125", "Al -3.847 -1.931 -2.125", "Al -1.931 -3.847 -2.125", "Al -3.847 1.931 -2.125", "Al 1.931 3.847 -2.125", "Al -1.931 3.847 -2.125", "Al 3.847 1.931 -2.125"]}, "Cl on the Al site 2b": {"place in the crystal, Å": [-1.918, -1.918, 0.0], "nearest atoms, from there": ["Cl 0 0.462 0", "Ta -2.009 1.946 0", "Ta 2.009 1.946 0", "Ta 1.994 -1.991 0", "Ta -1.994 -1.991 0", "Al 0 -1.916 2.088", "Al 0 -1.916 -2.088", "Al -1.963 -0.01 -2.142", "Al 1.963 -0.01 -2.142", "Al -1.963 -0.01 2.142", "Al 1.963 -0.01 2.142", "Al 0 1.973 2.179", "Al 0 1.973 -2.179", "Al 0 -3.798 0", "Al 0 3.799 0", "Al 3.822 -0.025 0", "Al -3.822 -0.025 0", "Ta 0 0.01 4.212", "Ta 0 0.01 -4.212", "Al 1.932 3.837 2.122", "Al -1.932 3.837 2.122", "Al -1.932 3.837 -2.122", "Al 1.932 3.837 -2.122", "Al -1.923 -3.843 2.121", "Al 1.923 -3.843 2.121", "Al 1.923 -3.843 -2.121", "Al -1.923 -3.843 -2.121"]}, "Cl bound to a vacancy on the Al site 4d": {"place in the crystal, Å": [0.0, -1.918, -2.126], "nearest atoms, from there": ["Cl 0 0 0.746", "Al 1.953 -1.958 -0.039", "Al -1.953 -1.958 -0.039", "Al 1.953 1.958 -0.039", "Al -1.953 1.958 -0.039", "Al 0 -1.886 -2.066", "Al 0 1.886 -2.066", "Ta -1.962 0 -2.156", "Ta 1.962 0 -2.156", "Ta 0 -2.042 2.165", "Ta 0 2.042 2.165", "Al 1.93 0 2.354", "Al -1.93 0 2.354", "Al 3.777 0 0.004", "Al -3.777 0 0.004", "Al 0 -3.824 -0.017", "Al 0 3.824 -0.017", "Al 0 0 -4.235", "Al 0 0 4.286", "Ta 3.823 1.917 2.126", "Ta -3.823 1.917 2.126", "Ta 3.823 -1.917 2.126", "Ta -3.823 -1.917 2.126"]}}, "run_times": ["r²SCAN relaxation of the perfect crystal in our DFT code (4 atoms): 15 s on 8 vCPUs (AMD EPYC).", "r²SCAN relaxations from several starts, without symmetry, in our DFT code, 4 runs (64 to 65 atoms): 347 to 2,330 s each on 16 vCPUs (AMD EPYC, Intel Xeon, Intel Xeon 6975P-C).", "r²SCAN relaxation in our DFT code, in which at least one calculation stopped for want of memory, 5 runs: 259 to 2,181 s each on 16 vCPUs (AMD EPYC, AMD EPYC 9755, AMD EPYC 9R45, Intel Xeon).", "r²SCAN relaxation in our DFT code, 2 runs (257 atoms): 1,541 to 1,891 s each on 32 vCPUs (AMD EPYC 9755, Intel Xeon).", "r²SCAN relaxation in our DFT code, 3 runs (256 to 257 atoms): 42 to 46 s each on one H100.", "r²SCAN search for lower electronic states in our DFT code, 4 runs (64 to 65 atoms): 213 to 726 s each on 16 vCPUs (AMD EPYC, AMD EPYC 9R45, Intel Xeon).", "PBEsol stresses of the perfect crystal, for its volume, in our DFT code (4 atoms): 20 s on 8 vCPUs (AMD EPYC).", "PBEsol search for lower electronic states in our DFT code, 4 runs (64 to 65 atoms): 126 to 490 s each on 16 vCPUs (AMD EPYC, AMD EPYC 9755, Intel Xeon 6975P-C).", "RPBE stresses of the perfect crystal, for its volume, in our DFT code (4 atoms): 20 s on 8 vCPUs (AMD EPYC).", "RPBE search for lower electronic states in our DFT code, 4 runs (64 to 65 atoms): 98 to 550 s each on 16 vCPUs (AMD EPYC, Intel Xeon, Intel Xeon 6975P-C).", "r²SCAN residual resistivity in our DFT code, in which at least one calculation stopped for want of memory, 4 runs: 368 to 1,390 s each on 16 vCPUs (AMD EPYC, AMD EPYC 9755, Intel Xeon 6975P-C).", "r²SCAN residual resistivity in our DFT code, 2 runs (256 to 257 atoms): 39 to 40 s each on one H100.", "PBEsol residual resistivity in our DFT code, in which at least one calculation stopped for want of memory, 3 runs: 405 to 1,160 s each on 16 vCPUs (AMD EPYC, Intel Xeon, Intel Xeon 6975P-C).", "PBEsol residual resistivity in our DFT code (257 atoms): 39 s on one H100.", "RPBE residual resistivity in our DFT code, in which at least one calculation stopped for want of memory, 3 runs: 310 to 716 s each on 16 vCPUs (AMD EPYC, Intel Xeon, Intel Xeon 6975P-C).", "RPBE residual resistivity in our DFT code (257 atoms): 34 s on one H100.", "LAK stresses of the perfect crystal, for its volume, in our DFT code (4 atoms): 43 s on 8 vCPUs (AMD EPYC).", "LAK residual resistivity in our DFT code, in which at least one calculation stopped for want of memory, 4 runs: 135 to 566 s each on 16 vCPUs (AMD EPYC, Intel Xeon, Intel Xeon 6975P-C).", "LAK residual resistivity in our DFT code (257 atoms): 47 s on one H100.", "r²SCAN residual resistivity in our DFT code, 7 runs (64 to 65 atoms): 95 to 194 s each on 16 vCPUs (AMD EPYC, AMD EPYC 9755, Intel Xeon, Intel Xeon 6975P-C).", "r²SCAN+SOC residual resistivity in our DFT code, 4 runs (64 to 65 atoms): 1,910 to 5,489 s each on 16 vCPUs (AMD EPYC, AMD EPYC 9755, Intel Xeon).", "r²SCAN single point on the perfect supercell in our DFT code, 2 runs (64 to 256 atoms): 18 to 87 s each on 16 vCPUs (AMD EPYC, Intel Xeon 6975P-C).", "PBEsol single point on the perfect supercell in our DFT code (256 atoms): 86 s on 16 vCPUs (AMD EPYC 9755).", "RPBE single point on the perfect supercell in our DFT code (256 atoms): 46 s on 16 vCPUs (AMD EPYC).", "r²SCAN stresses of the perfect crystal, for its volume, in our DFT code (4 atoms): 24 s on 8 vCPUs (AMD EPYC).", "r²SCAN relaxation in our DFT code (256 atoms): 1,528 s on 16 vCPUs (AMD EPYC 9755).", "r²SCAN residual resistivity in our DFT code, 2 runs (256 atoms): 380 to 737 s each on 32 vCPUs (AMD EPYC, Intel Xeon).", "PBEsol residual resistivity in our DFT code (256 atoms): 553 s on 16 vCPUs (Intel Xeon).", "RPBE residual resistivity in our DFT code (256 atoms): 424 s on 16 vCPUs (AMD EPYC).", "LAK residual resistivity in our DFT code, 3 runs (256 atoms): 330 to 1,251 s each on 32 vCPUs (AMD EPYC, Intel Xeon).", "PBEsol residual resistivity in our DFT code, 2 runs (256 atoms): 265 to 268 s each on 32 vCPUs (AMD EPYC).", "RPBE residual resistivity in our DFT code, 2 runs (256 atoms): 619 to 715 s each on 32 vCPUs (AMD EPYC 9755)."]}